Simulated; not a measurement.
{"material": "P6₃/mmc Hf₃Al₃C₅(0001) on P6₃/mmc PtSb(10-10)", "family": "joints between two conductors", "design": {"substrate": "PtSb", "film": "Hf3Al3C5", "fit": 1}, "method": "One abrupt interface between two stoichiometric slabs in vacuum, at 0 K, with the film strained to the substrate. Indices are on the axes of each space group's standard setting. Each crystal was relaxed beforehand in r²SCAN+rVV10 in VASP. The learned potential PET-MAD ranked its faces and endings, and with D3 chose the arrangement, and but for magnetic metals and some other magnets set the film's thinning and inner displacements and each slab's far face, which DFT holds as they are. r²SCAN+rVV10 in our DFT code (PAW, 480 eV, dipole correction) relaxed up to 6 Å on each side of the interface, and the same atoms of each slab alone, for up to three pairs of endings. The values are those of the pair with the highest work of separation less the cost of its two cuts, which is the potential's less what the bare slabs gain in DFT.", "check_against_measurements": {"summary": "The works were compared with published values for 30 pairs. The 6 pairs of solid elements, whose values rest on estimated surface energies, were 0.27 J/m² off (root mean square), but the 24 of a metal on a carbide, nitride or boride, mostly measured as liquid drops and then raised by 28% (the median by which the solid metals' calculated surface energies exceed their liquids' measured surface tensions), were 1.3 J/m² too high on average, and their differences hardly beat predicting none (1.15 against 1.26 J/m²). The work functions of 41 faces, nearly all of elements, were 0.31 eV off, and 0.11 eV too low on average. Works between other compounds, and the distance, are unchecked. About a fifth of the library was added after this comparison: most of its magnets, ordered alloys and semimetals, every crystal of over 24 atoms, and those with Pr, Nd or a noble gas.", "properties": {"work of separation": {"bar": "missed, with an error in a change of 1.18 J/m², against a bar of 0.45 and 1.44 for predicting no change", "least_change_taken_as_resolved": "1.45 J/m²"}, "contact potential": {"bar": "missed, with an error in a change of 0.41 eV, against a bar of 0.30 and 0.82 for predicting no change", "least_change_taken_as_resolved": "0.45 eV"}}}, "warnings": ["Nothing tests how far the two crystals would react in time, or whether this interface could be grown. Other faces, endings or oxygen contents can give very different values."], "caution": "Some of these results are doubtful; see the notes after them.", "substrate": {"formula": "PtSb", "space_group": "P6_3/mmc", "lattice_lengths_A": [4.16, 4.16, 5.52], "face": "(10-10)", "cells_in_the_ending": 1, "outer_planes_before_relaxing": "Sb, Pt₂ at 1.2 Å, Sb at 2.4 Å", "on_the_relaxed_bare_face": "each element's outermost atom lies at a depth of 0.0 Å for Sb and 1.2 Å for Pt", "bare_work_function_eV": 4.67}, "film": {"formula": "Hf3Al3C5", "space_group": "P6_3/mmc", "lattice_lengths_A": [3.312, 3.312, 27.327], "face": "(0001)", "cells_in_the_ending": 1, "outer_planes_before_relaxing": "Al, C at 0.7 Å, Hf at 2.2 Å", "on_the_relaxed_bare_face": "each element's outermost atom lies at a depth of 0.0 Å for Al, 0.7 Å for C and 2.3 Å for Hf", "note": "The lattice lengths are the unstrained crystal's, and the bare levels the strained film's.", "bare_work_function_eV": 3.71}, "fit": "10 cells of Hf₃Al₃C₅(0001) on 4 of PtSb(10-10), with [1-100] along [0001], in 91.9 Å² and 174 atoms; the film is strained by +0.5% and −3.8% in the plane and +1.1% along its normal", "values": {"work_of_separation_J_per_m2": 2.28, "shortest_distance_across_A": 2.49, "contact_potential_eV": -0.95}, "standard_errors": {}, "definitions": {"work_of_separation_J_per_m2": "The energy to part the interface into two relaxed slabs, with the film still strained.", "shortest_distance_across_A": "The shortest distance between an atom of the substrate and one of the film.", "contact_potential_eV": "The film's work function less the substrate's, on the bare faces that join."}, "search": ["the learned potential PET-MAD, with D3's dispersion, relaxed 32 placings of 2 pairs of endings, and has a work of separation of 2.36 J/m² for this one", "PtSb ends, before relaxing and in one cell of its face, in Sb, Pt₂ at 1.2 Å, Sb at 2.4 Å", "Hf₃Al₃C₅ ends, before relaxing and in one cell of its face, in Al, C at 0.7 Å, Hf at 2.2 Å"], "other_endings": [], "bonding": "shortest distance across 2.49 Å (Al–Pt, the film's atom first); contacts within 1.17 times their covalent radii and 0.7 Å of both atoms' shortest: Al–Pt 6.5 per nm² at 2.49–2.62 Å, Al–Sb 6.5 per nm² at 2.58–3.03 Å", "structure": {"cell_A": [[0.0, 5.52, 0.0], [-16.64, 0.0, 0.0], [0.0, 0.0, 40.32]], "symbols": "Sb Pt Pt Sb Sb Pt Pt Sb Sb Pt Pt Sb Sb Pt Pt Sb Sb Pt Pt Sb Sb Pt Pt Sb Sb Pt Pt Sb Sb Pt Pt Sb Sb Pt Pt Sb Sb Pt Pt Sb Sb Pt Pt Sb Sb Pt Pt Sb Sb Pt Pt Sb Sb Pt Pt Sb Sb Pt Pt Sb Sb Pt Pt Sb Al C Al C Hf C Hf C Hf C Al Al C Al C Hf C Hf C Hf C Al Al C Al C Hf C Hf C Hf C Al Al C Al C Hf C Hf C Hf C Al Al C Al C Hf C Hf C Hf C Al Al C Al C Hf C Hf C Hf C Al Al C Al C Hf C Hf C Hf C Al Al C Al C Hf C Hf C Hf C Al Al C Al C Hf C Hf C Hf C Al Al C Al C Hf C Hf C Hf C Al", "substrate_atoms": 64, "positions_from_the_learned_potential_A": [[-12.48, 1.38, 6.61], [-10.41, 0.01, 7.82], [-10.4, 2.75, 7.82], [-8.32, 4.14, 8.86], [-10.4, 1.38, 10.15], [-8.32, 5.52, 11.31], [-8.32, 2.76, 11.31], [-10.4, 4.14, 12.5], [-12.48, 1.38, 13.7], [-10.4, 5.51, 14.87], [-10.4, 2.75, 14.79], [-8.3, 4.17, 15.93], [-10.41, 1.26, 17.24], [-12.3, 0.11, 18.91], [-12.47, 2.71, 18.06], [-10.41, 3.87, 19.32], [-8.32, 1.38, 6.61], [-6.25, 0.01, 7.82], [-6.24, 2.75, 7.82], [-4.16, 4.14, 8.86], [-6.24, 1.38, 10.15], [-4.16, 5.52, 11.31], [-4.16, 2.76, 11.31], [-6.24, 4.14, 12.5], [-8.32, 1.38, 13.7], [-6.19, 5.51, 14.95], [-6.21, 2.75, 14.84], [-4.15, 4.05, 16.12], [-6.2, 1.38, 17.32], [-8.52, 0.12, 18.92], [-8.35, 2.71, 18.06], [-6.5, 3.99, 19.42], [-4.16, 1.38, 6.61], [-2.09, 0.01, 7.82], [-2.08, 2.75, 7.82], [-0.0, 4.14, 8.86], [-2.08, 1.38, 10.15], [-0.0, 5.52, 11.31], [-0.0, 2.76, 11.31], [-2.08, 4.14, 12.5], [-4.16, 1.38, 13.7], [-2.07, 0.01, 15.05], [-2.08, 2.75, 14.85], [-0.01, 4.04, 16.13], [-2.08, 1.53, 17.48], [-4.66, 0.29, 19.21], [-4.07, 2.93, 18.78], [-2.09, 4.7, 19.2], [-16.64, 1.38, 6.61], [-14.57, 0.01, 7.82], [-14.56, 2.75, 7.82], [-12.48, 4.14, 8.86], [-14.56, 1.38, 10.15], [-12.48, 5.52, 11.31], [-12.48, 2.76, 11.31], [-14.56, 4.14, 12.5], [-16.64, 1.38, 13.7], [-14.62, 5.5, 14.95], [-14.6, 2.74, 14.84], [-12.5, 4.16, 15.93], [-14.6, 1.35, 17.33], [-16.17, 0.31, 19.22], [-0.12, 2.94, 18.78], [-14.33, 3.99, 19.41], [-8.75, 3.82, 33.71], [-10.41, 4.7, 33.46], [-10.41, 4.72, 31.5], [-8.74, 3.81, 30.59], [-8.74, 0.12, 29.19], [-10.41, 4.73, 27.88], [-8.74, 3.82, 26.53], [-8.74, 0.15, 25.16], [-10.41, 4.78, 23.86], [-8.73, 3.84, 22.45], [-8.7, 0.16, 21.5], [-12.07, 3.82, 33.71], [-13.74, 4.7, 33.46], [-13.73, 4.72, 31.5], [-12.07, 3.81, 30.59], [-12.07, 0.12, 29.19], [-13.73, 4.73, 27.88], [-12.07, 3.82, 26.53], [-12.07, 0.15, 25.17], [-13.74, 4.78, 23.88], [-12.08, 3.84, 22.45], [-12.1, 0.15, 21.49], [-10.41, 1.06, 33.71], [-12.07, 1.94, 33.46], [-12.07, 1.96, 31.5], [-10.41, 1.05, 30.59], [-10.41, 2.88, 29.19], [-12.07, 1.97, 27.88], [-10.4, 1.06, 26.53], [-10.41, 2.91, 25.15], [-12.08, 2.0, 23.89], [-10.4, 1.04, 22.35], [-10.4, 2.92, 21.69], [-15.4, 3.82, 33.71], [-0.43, 4.7, 33.46], [-0.42, 4.72, 31.5], [-15.4, 3.81, 30.59], [-15.4, 0.12, 29.19], [-0.42, 4.73, 27.88], [-15.4, 3.82, 26.54], [-15.41, 0.15, 25.17], [-0.42, 4.76, 23.88], [-15.43, 3.84, 22.48], [-15.44, 0.19, 21.59], [-13.74, 1.06, 33.71], [-15.4, 1.94, 33.46], [-15.4, 1.96, 31.5], [-13.73, 1.05, 30.59], [-13.74, 2.88, 29.19], [-15.4, 1.97, 27.88], [-13.74, 1.06, 26.53], [-13.74, 2.91, 25.16], [-15.43, 2.02, 23.89], [-13.75, 1.06, 22.39], [-13.74, 2.92, 21.69], [-2.09, 3.82, 33.71], [-3.75, 4.7, 33.46], [-3.75, 4.72, 31.5], [-2.09, 3.81, 30.59], [-2.09, 0.12, 29.19], [-3.75, 4.73, 27.88], [-2.09, 3.82, 26.53], [-2.09, 0.15, 25.16], [-3.75, 4.76, 23.87], [-2.08, 3.8, 22.39], [-2.08, 0.16, 21.65], [-0.43, 1.06, 33.71], [-2.09, 1.94, 33.46], [-2.09, 1.96, 31.5], [-0.42, 1.05, 30.59], [-0.42, 2.88, 29.19], [-2.09, 1.97, 27.88], [-0.43, 1.06, 26.53], [-0.43, 2.91, 25.18], [-2.09, 2.01, 23.86], [-0.44, 1.09, 22.45], [-0.39, 2.9, 21.49], [-5.42, 3.82, 33.71], [-7.08, 4.7, 33.46], [-7.08, 4.72, 31.5], [-5.41, 3.81, 30.59], [-5.42, 0.12, 29.19], [-7.08, 4.73, 27.88], [-5.41, 3.82, 26.54], [-5.41, 0.15, 25.17], [-7.07, 4.78, 23.88], [-5.38, 3.84, 22.48], [-5.36, 0.19, 21.59], [-3.75, 1.06, 33.71], [-5.42, 1.94, 33.46], [-5.41, 1.96, 31.5], [-3.75, 1.05, 30.59], [-3.75, 2.88, 29.19], [-5.41, 1.97, 27.88], [-3.74, 1.06, 26.53], [-3.75, 2.91, 25.18], [-5.39, 2.01, 23.89], [-3.73, 1.08, 22.45], [-3.78, 2.9, 21.49], [-7.08, 1.06, 33.71], [-8.74, 1.94, 33.46], [-8.74, 1.96, 31.5], [-7.08, 1.05, 30.59], [-7.08, 2.88, 29.19], [-8.74, 1.97, 27.88], [-7.07, 1.06, 26.53], [-7.08, 2.91, 25.16], [-8.73, 2.0, 23.89], [-7.05, 1.06, 22.39], [-7.07, 2.92, 21.7]], "relaxed_positions_A": [[-12.48, 1.38, 6.61], [-10.41, 0.01, 7.82], [-10.4, 2.75, 7.82], [-8.32, 4.14, 8.86], [-10.4, 1.38, 10.15], [-8.32, 5.52, 11.31], [-8.32, 2.76, 11.31], [-10.4, 4.14, 12.5], [-12.48, 1.38, 13.7], [-10.4, 5.5, 14.86], [-10.4, 2.75, 14.82], [-8.3, 4.17, 15.94], [-10.4, 1.23, 17.22], [-12.2, 0.1, 19.01], [-12.49, 2.64, 18.03], [-10.4, 3.75, 19.3], [-8.32, 1.38, 6.61], [-6.25, 0.01, 7.82], [-6.24, 2.75, 7.82], [-4.16, 4.14, 8.86], [-6.24, 1.38, 10.15], [-4.16, 5.52, 11.31], [-4.16, 2.76, 11.31], [-6.24, 4.14, 12.5], [-8.32, 1.38, 13.7], [-6.19, 5.53, 14.97], [-6.2, 2.78, 14.84], [-4.14, 4.05, 16.18], [-6.13, 1.41, 17.3], [-8.61, 0.11, 19.01], [-8.32, 2.64, 18.03], [-6.55, 4.0, 19.39], [-4.16, 1.38, 6.61], [-2.09, 0.01, 7.82], [-2.08, 2.75, 7.82], [-0.0, 4.14, 8.86], [-2.08, 1.38, 10.15], [-0.0, 5.52, 11.31], [0.0, 2.76, 11.31], [-2.08, 4.14, 12.5], [-4.16, 1.38, 13.7], [-2.08, 0.02, 15.1], [-2.08, 2.77, 14.84], [-0.02, 4.05, 16.18], [-2.08, 1.52, 17.48], [-4.68, 0.27, 19.22], [-4.01, 2.92, 18.9], [-2.09, 4.72, 19.26], [-16.64, 1.38, 6.61], [-14.57, 0.01, 7.82], [-14.56, 2.75, 7.82], [-12.48, 4.14, 8.86], [-14.56, 1.38, 10.15], [-12.48, 5.52, 11.31], [-12.48, 2.76, 11.31], [-14.56, 4.14, 12.5], [-16.64, 1.38, 13.7], [-14.61, 5.53, 14.97], [-14.6, 2.77, 14.84], [-12.5, 4.17, 15.94], [-14.67, 1.4, 17.3], [-16.13, 0.27, 19.22], [-0.16, 2.92, 18.91], [-14.27, 3.99, 19.39], [-8.74, 3.83, 33.75], [-10.41, 4.71, 33.5], [-10.4, 4.73, 31.54], [-8.74, 3.82, 30.62], [-8.74, 0.13, 29.23], [-10.4, 4.74, 27.92], [-8.74, 3.82, 26.57], [-8.74, 0.15, 25.2], [-10.4, 4.77, 23.9], [-8.73, 3.83, 22.48], [-8.71, 0.15, 21.52], [-12.07, 3.83, 33.75], [-13.73, 4.71, 33.5], [-13.73, 4.73, 31.54], [-12.07, 3.82, 30.62], [-12.07, 0.13, 29.23], [-13.73, 4.74, 27.92], [-12.07, 3.82, 26.57], [-12.07, 0.15, 25.2], [-13.74, 4.77, 23.92], [-12.08, 3.83, 22.48], [-12.1, 0.15, 21.52], [-10.41, 1.07, 33.75], [-12.07, 1.95, 33.5], [-12.07, 1.97, 31.54], [-10.4, 1.06, 30.62], [-10.41, 2.89, 29.23], [-12.07, 1.98, 27.92], [-10.4, 1.06, 26.57], [-10.4, 2.9, 25.2], [-12.08, 2.0, 23.93], [-10.4, 1.03, 22.42], [-10.4, 2.89, 21.73], [-15.4, 3.83, 33.75], [-0.42, 4.71, 33.5], [-0.42, 4.73, 31.54], [-15.4, 3.82, 30.62], [-15.4, 0.13, 29.23], [-0.42, 4.74, 27.92], [-15.4, 3.83, 26.57], [-15.4, 0.15, 25.21], [-0.42, 4.75, 23.91], [-15.43, 3.83, 22.5], [-15.45, 0.17, 21.61], [-13.74, 1.07, 33.75], [-15.4, 1.95, 33.5], [-15.4, 1.97, 31.54], [-13.73, 1.06, 30.62], [-13.73, 2.89, 29.23], [-15.4, 1.98, 27.92], [-13.74, 1.06, 26.57], [-13.74, 2.91, 25.21], [-15.42, 2.01, 23.92], [-13.76, 1.05, 22.42], [-13.75, 2.91, 21.72], [-2.09, 3.83, 33.75], [-3.75, 4.71, 33.5], [-3.75, 4.73, 31.54], [-2.08, 3.82, 30.62], [-2.09, 0.13, 29.23], [-3.75, 4.74, 27.92], [-2.08, 3.83, 26.57], [-2.08, 0.15, 25.21], [-3.75, 4.75, 23.91], [-2.08, 3.8, 22.44], [-2.08, 0.16, 21.7], [-0.42, 1.07, 33.75], [-2.09, 1.95, 33.5], [-2.08, 1.97, 31.54], [-0.42, 1.06, 30.62], [-0.42, 2.89, 29.23], [-2.08, 1.98, 27.92], [-0.42, 1.06, 26.57], [-0.42, 2.91, 25.22], [-2.08, 2.01, 23.91], [-0.44, 1.08, 22.49], [-0.4, 2.88, 21.52], [-5.42, 3.83, 33.75], [-7.08, 4.71, 33.5], [-7.08, 4.73, 31.54], [-5.41, 3.82, 30.62], [-5.41, 0.13, 29.23], [-7.08, 4.74, 27.92], [-5.41, 3.83, 26.57], [-5.41, 0.15, 25.21], [-7.07, 4.77, 23.92], [-5.38, 3.83, 22.5], [-5.36, 0.17, 21.61], [-3.75, 1.07, 33.75], [-5.41, 1.95, 33.5], [-5.41, 1.97, 31.54], [-3.75, 1.06, 30.62], [-3.75, 2.89, 29.23], [-5.41, 1.98, 27.92], [-3.75, 1.06, 26.57], [-3.75, 2.91, 25.22], [-5.39, 2.01, 23.92], [-3.73, 1.08, 22.49], [-3.77, 2.88, 21.51], [-7.08, 1.07, 33.75], [-8.74, 1.95, 33.5], [-8.74, 1.97, 31.54], [-7.08, 1.06, 30.62], [-7.08, 2.89, 29.23], [-8.74, 1.98, 27.92], [-7.07, 1.06, 26.57], [-7.07, 2.91, 25.21], [-8.73, 2.0, 23.93], [-7.05, 1.05, 22.42], [-7.06, 2.91, 21.72]], "largest_force_eV_per_A": 0.018}, "notes_on_the_results": {"warnings": ["Hf₃Al₃C₅ has few states at its Fermi level, which its faces, strain or doping can therefore move, and it's calculated without spin–orbit coupling."]}, "run_times": ["structure search with the learned potential PET-MAD and D3 (174 atoms): 340 s on 16 vCPUs (AMD EPYC).", "r²SCAN+rVV10 relaxation of a slab in our DFT code, 3 runs (64 to 174 atoms): 135 to 973 s each on 16 vCPUs (AMD EPYC).", "r²SCAN+rVV10 single point of a slab in our DFT code (174 atoms): 646 s on 60 vCPUs (Intel Xeon).", "r²SCAN+rVV10 single point of a slab in our DFT code, 2 runs (64 to 110 atoms): 307 to 462 s each on 16 vCPUs (AMD EPYC)."]}